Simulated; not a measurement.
{"formula": "Ag2HgSnTeS3", "space_group": "Cm", "property": "effective masses", "method": {"name": "r²SCAN+rVV10 without spin–orbit coupling or phonons, as the bare bands' conductivity masses, averaged over each edge's carriers at 300 K", "program": "The DFT code and BoltzTraP2 26.3.1"}, "notes": ["A carrier's mass is the harmonic mean over directions.", "The distance to the next band is the least at one k-point, among the states within 0.1 eV of the edge.", "A density-of-states mass gives the effective density of states at 300 K, and can lie under the conductivity mass where a band isn't parabolic.", "Coordinates of k are in the reciprocal axes of the conventional cell.", "The remaining notes are on the crystal's structure and ground state.", "The ground state's two gaps alone don't show whether spin–orbit coupling has inverted the bands.", "r²SCAN+rVV10 puts Cu's and Ag's filled d levels too high, so such a compound's gap is typically 0.6 to 1.1 eV too narrow, and can close."], "caution": "Some of these results are doubtful; see the notes after them.", "values": {"electron_mass_mₑ": 0.079, "electron_masses_by_direction_mₑ": {"along b": 0.059, "at 9° from a": 0.09, "at 9° from the normal to the ab plane": 0.098}, "electron_density_of_states_mass_mₑ": 0.068, "effective_density_of_conduction_states_at_300_K_per_cm3": 4.4e+17, "conduction_bottom_at": "Γ", "distance_to_the_next_conduction_band_eV": 2.08, "hole_mass_mₑ": 0.68, "hole_masses_by_direction_mₑ": {"along b": 0.28, "at 12° from the normal to the ab plane": 1.5, "at 12° from a": 9.6}, "hole_density_of_states_mass_mₑ": 2.7, "effective_density_of_valence_states_at_300_K_per_cm3": 1.1e+20, "valence_top_at": "near k = (0.56, 0, −0.16)", "distance_to_the_next_valence_band_eV": 0.23}, "structure": {"cell": {"a": 8.442, "b": 8.134, "c": 7.342, "beta": 124.2}, "sites": [["Ag", "4b", 0, 0.2044, 0], ["Hg", "2a", 0.4563, 0, 0.4686], ["Sn", "2a", 0.9549, 0, 0.4647], ["Te", "2a", 0.3464, 0, 0.7571], ["S", "2a", 0.8304, 0, 0.6904], ["S", "4b", 0.3539, 0.2621, 0.2219]], "relaxed_in": "r²SCAN+rVV10", "starting_structure": "a calculated one from the Open Quantum Materials Database"}, "ground_state": {"method": "r²SCAN+rVV10", "program": "dft", "energy_above_hull_meV_per_atom": 49, "magnetic_order": "none"}, "notes_on_the_results": {"notes": ["The valence band comes within 0.02 eV of its top at Γ too.", "The gap of these bands, 0.11 eV, is well under HSE06's with spin–orbit coupling, 0.65, so a light band's mass is probably too light."], "on_the_method": {"known_error": "These bands' gap is far from HSE06's, which our tests don't cover, and a light band's mass can then be off by a factor of two or more."}}, "run_times": {"this_property": ["r²SCAN+rVV10 single point with band energies, 5 runs (8 atoms, 120 k-points): from 13 s (bands at 72 k-points) to 28 s (bands at 320 k-points) on 16 vCPUs (AMD EPYC), summing to 1.9 min.", "r²SCAN+rVV10 single point with band energies, 2 runs (8 atoms, 120 k-points): 25 s (bands at 1 k-point) and 27 s (bands at 22 k-points) on 4 vCPUs (AMD EPYC).", "BoltzTraP2, band interpolation and Boltzmann transport (8 atoms, 4 bands, 604 irreducible k-points): 30 s on 4 vCPUs (AMD EPYC).", "Together these used 36 vCPU-minutes."]}}